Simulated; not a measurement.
{"formula": "Mn2TiS6", "space_group": "P-3m1", "property": "relaxed structure and formation energy", "method": {"name": "r²SCAN+rVV10", "program": "dft", "known_error": "On layered crystals in our tests, it missed measured formation enthalpies by 0.08 eV per atom and volumes by 1.9% on average. Its competing phases and elements may have used any of our builds. Put on one zero, their energies agreed within 0.13 meV per atom in nine of ten, but about one magnetic run in fifty ended in another state."}, "notes": ["The hull is built from a list of measured and predicted phases of these elements, in the same method. Most of those were relaxed by a learned potential and then loosely by DFT, which in a few left the potential's cell as it was.", "In our tests the cohesive energies of 22 transition metals missed by 0.4 eV per atom on average, and a compound carries its elements' errors in proportion.", "A label such as S1 counts that element's sites, in the structure's order.", "Through its 6 S, Mn shares edges with 6 Mn. Through its 6 S, Ti shares edges with 6 Ti.", "r²SCAN+rVV10 can choose the wrong magnetic order, or give one to a crystal that really has none."], "caution": "Some of these results are doubtful; see the notes after them.", "structure": {"cell": {"a": 3.378, "c": 16.935}, "sites": [["Mn", "2c", 0, 0, 0.3349], ["Ti", "1a", 0, 0, 0], ["S", "2d", "1/3", "2/3", 0.0838], ["S", "2d", "1/3", "2/3", 0.4115], ["S", "2d", "1/3", "2/3", 0.7418]], "relaxed_in": "r²SCAN+rVV10", "before_relaxation": {"source": "a calculated one, made by putting other elements into a structure from the Materials Project or the Crystallography Open Database and relaxing it with the learned potential PET-OMat", "space_group": "P-3m1", "cell": {"a": 3.366, "c": 20.059}, "sites": [["Mn", "2c", 0, 0, 0.3528], ["Ti", "1a", 0, 0, 0], ["S", "2d", "1/3", "2/3", 0.072], ["S", "2d", "1/3", "2/3", 0.418], ["S", "2d", "1/3", "2/3", 0.7125]]}}, "values": {"formation_energy_eV_per_atom": -1.037, "energy_above_hull_meV_per_atom": 1, "cohesive_energy_eV_per_atom": 4.4, "band_gap_eV": 0.15, "gap_is_direct": false, "least_direct_gap_eV": 0.6, "density_g_per_cm3": 3.47, "volume_Å3_per_atom": 18.6, "magnetic_order": "ferromagnetic", "kind_of_order_is_decided_in_this_method": false, "net_moment_μB_per_formula_unit": 6.0, "dimensions_of_bonding": 2, "is_polar": false, "nearest_neighbours_Å": {"Mn–S": 2.34, "Ti–S": 2.41}, "neighbours": {"Mn": "6 S at 2.34 Å [MnS₆ octahedron]", "Ti": "6 S at 2.41 Å [TiS₆ octahedron]", "S1": "3 Ti at 2.41 Å", "S2": "3 Mn at 2.34 Å", "S3": "3 Mn at 2.34 Å"}, "shortest_distances_of_other_pairs_Å": {"Mn–Mn": 3.38, "Ti–Ti": 3.38}, "lowest_mixture_of_other_formulas": [{"formula": "MnS2", "space_group": "P-3m1", "share_of_atoms": 0.667, "formation_energy_eV_per_atom": -0.8, "structure_is_by_analogy": true}, {"formula": "TiS2", "space_group": "P-3m1", "share_of_atoms": 0.333, "formation_energy_eV_per_atom": -1.515, "structure_is_from": "the Materials Project"}], "energy_above_that_mixture_meV_per_atom": 1}, "notes_on_the_results": {"notes": ["A learned potential took the relaxation's first steps, and DFT finished it. Its relaxation looked for no distortion of lower symmetry, except any that an order of spins or orbitals brings. A separate calculation of its harmonic phonons, in the same method, gave an imaginary mode. That may mean that the crystal would distort at 0 K, but in a metal or a magnet it can also be only an error of that calculation. These values are for the structure as given.", "The crystal's relaxation moved far from the starting structure.", "The strongest bonds, judged by their lengths, form layers, and the shortest contact between those is S–S at 3.54 Å.", "The formation energy is relative to antiferromagnetic δ-Mn (lower in r²SCAN+rVV10 than its usual form), ω-Ti (lower in r²SCAN+rVV10 than its usual form) and orthorhombic S₈.", "Another structure of this formula, one from Alexandria in space group C2/m, lies 13 meV per atom above the crystal.", "The magnetic order is undecided, since the lowest states are too close to rank with confidence.", "The band gap runs from the top of the valence bands at a point near k = (0.05, 0.05, 0) in the majority spin to the bottom of the conduction bands at L in the other. The least direct gap within one spin lies at Γ. Here k is in the reciprocal axes of the conventional cell.", "Calculated moments can open a gap as narrow as this crystal's in one that is really a metal, as r²SCAN's do in TaSe₂, though a real gap may also be wider."]}, "run_times": {"relaxation_and_ground_state": ["r²SCAN+rVV10 single point, 9 runs (9 atoms, spin-polarised): from 7 s (144 k-points, light settings) to 16 s (225 k-points, light settings) on 4 vCPUs (AMD EPYC), summing to 1.8 min.", "r²SCAN+rVV10 single point, 12 runs (spin-polarised, light settings): from 6 s (18 atoms, 64 k-points) to 16 s (36 atoms, 32 k-points) on 16 vCPUs (AMD EPYC), summing to 2.0 min.", "r²SCAN+rVV10 relaxation, 6 runs (spin-polarised): from 7 s (9 atoms, 144 k-points, 4 steps) to 43 s (36 atoms, 72 k-points, 2 steps) on 16 vCPUs (AMD EPYC), summing to 1.8 min.", "r²SCAN+rVV10 single point with band energies, 3 runs (9 atoms, 288 k-points, spin-polarised): from 7 s (bands at 11 k-points) to 12 s (bands at 102 k-points) on 16 vCPUs (AMD EPYC), summing to 28 s.", "Together these used 76 vCPU-minutes."]}}